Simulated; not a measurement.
{"formula": "CdC4N2H4Cl2", "space_group": "C2/m", "property": "orbital make-up of the electronic states", "method": {"name": "r²SCAN+rVV10, with Löwdin's projections of the states", "program": "our DFT code", "known_error": "In our tests on 61 crystals, our DFT code and VASP agreed within 0.05 eV on a centre and 1 point on a share nine times in ten, but another choice of orbitals often changes a share by 10 to 60% of itself, and typically moves a centre by 0.1 eV, or by 0.3 for an early metal's d and 0.7 for a metal's p."}, "notes": ["Our DFT code projects the states on free atoms' orbitals, made orthogonal by Löwdin's method, and our own script averages over energy, so counts and shares are approximate.", "A shell's centre is the mean energy of the middle 80% of its filled states, over all its element's atoms, and its marks are the means around their 10% and 90% points. Its count includes its share of the bonds, so a formally empty shell has one too.", "In our tests against measurement (in arXiv:1505.05245 and arXiv:2007.11150), r²SCAN put the d states of Zn and Cd 1.6 to 3.2 eV too high.", "Energies are from the valence-band top, and states are counted down to −12 eV, or −17 for Cd 4d. A shell may have gaps between its marks, so its centre is a mean and needn't be a level. Weight in a distant band can pull a mark far out, and the centre too.", "The shares of the highest filled and the lowest empty state are means over any states that are degenerate with them. Those within 0.3 eV can differ, since a flatter band nearby can outweigh that state.", "The rest of the states lies in shells that aren't named, such as most elements' outer s, or in no orbital, as between the atoms. Most metals' empty p shells aren't projected on, so their neighbours' counts and shares take in part of that weight.", "The remaining notes are on the crystal's structure and ground state.", "The gap in r²SCAN+rVV10 is typically 20 to 30% too narrow, by our tests."], "caution": "Some of these results are doubtful; see the notes after them.", "structure": {"cell": {"a": 11.722, "b": 7.524, "c": 3.725, "beta": 94.37}, "sites": [["Cd", "2a", 0, 0, 0], ["C", "8j", 0.0912, 0.4078, 0.9104], ["N", "4g", 0, 0.3164, 0], ["H", "8j", 0.1647, 0.3332, 0.8348], ["Cl", "4i", 0.1578, 0, 0.537]], "relaxed_in": "r²SCAN+rVV10", "starting_structure": "a measured one from the Crystallography Open Database"}, "values": {"filled_shells": {"Cd 4d": {"electrons_per_atom": 10.0, "centre_eV": -6.38, "lower_mark_eV": -6.7, "upper_mark_eV": -5.5}, "C 2p": {"electrons_per_atom": 2.8, "centre_eV": -5.35, "lower_mark_eV": -10.3, "upper_mark_eV": -1.2}, "N 2p": {"electrons_per_atom": 3.6, "centre_eV": -4.57, "lower_mark_eV": -10.1, "upper_mark_eV": -1.0}, "H 1s": {"electrons_per_atom": 0.7, "centre_eV": -5.94, "lower_mark_eV": -10.2, "upper_mark_eV": -3.3}, "Cl 3p": {"electrons_per_atom": 5.7, "centre_eV": -1.24, "lower_mark_eV": -2.9, "upper_mark_eV": -0.4}}, "shares_within_0.3_eV_of_the_valence_band_top_percent": {"Cl 3p": 57, "N 2p": 19, "C 2p": 10, "Cd 4d": 6, "H 1s": 3, "the rest": 6}, "shares_within_0.3_eV_of_the_conduction_band_bottom_percent": {"N 2p": 56, "C 2p": 39, "Cl 3p": 1, "the rest": 4}, "shares_of_the_highest_filled_state_percent": {"Cl 3p": 48, "N 2p": 24, "C 2p": 11, "Cd 4d": 7, "H 1s": 3, "the rest": 7}, "shares_of_the_lowest_empty_state_percent": {"N 2p": 56, "C 2p": 38, "the rest": 6}}, "ground_state": {"method": "r²SCAN+rVV10", "program": "our DFT code", "energy_above_hull_meV_per_atom": 196, "magnetic_order": "none"}, "notes_on_the_results": {"notes": ["What a shell has below the lowest energy that is counted, as in the 2s bands of N, O and F, is left out, so its count can be short. That limit may run through a band here, so the marks and centres of C 2p, N 2p and H 1s may depend on it."]}, "run_times": {"this_property": ["Our DFT code, r²SCAN+rVV10 single point with density of states (13 atoms, 112 k-points, 1,215-point k-mesh for the density of states): 16 s on 16 vCPUs (AMD EPYC)."]}}